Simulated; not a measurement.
{"formula": "Sr2InIO6", "space_group": "C2/m", "property": "electric field gradients and quadrupole couplings", "method": {"name": "r²SCAN", "program": "dft", "known_error": "In our tests on 74 crystals, 83 quadrupole couplings of various elements lay typically 10% from the measured ones, and within 25% four times in five, though small ones can be far off."}, "notes": ["The gradients are for atoms at rest. Vzz is the tensor's principal value of largest size. A coupling is the size of eQVzz/h, for the isotope's tabulated quadrupole moment Q (Stone, IAEA, INDC(NDS)-0833, 2021). A site's number counts its element's sites in the structure's order.", "Spin–orbit coupling is left out, which can move the gradients at and beside In and I. In our tests it moved some heavy elements' by next to nothing, and Bi's in Bi₂Se₃ by over half.", "The remaining notes are on the crystal's structure and ground state.", "The gap of an oxide of Zn, Cd, In or tetravalent Sn in r²SCAN is often half the real one."], "structure": {"cell": {"a": 10.136, "b": 5.853, "c": 5.903, "beta": 125.43}, "sites": [["Sr", "4i", 0.2498, 0, 0.7363], ["In", "2a", 0, 0, 0], ["I", "2d", 0, 0.5, 0.5], ["O", "4i", 0.2553, 0, 0.1637], ["O", "8j", 0.0519, 0.2534, 0.3068]], "relaxed_in": "r²SCAN", "starting_structure": "a calculated one, made by putting other elements into a structure from the Materials Project or the Crystallography Open Database and relaxing it with the learned potential PET-OMat"}, "values": {"sites": {"Sr": {"Vzz_1e21_V_per_m2": -5.34, "asymmetry": 0.5, "isotope": "87Sr", "quadrupole_coupling_size_MHz": 39.4, "highest_NQR_line_MHz": 6.43}, "In": {"Vzz_1e21_V_per_m2": -1.56, "asymmetry": 0.02, "isotope": "115In", "quadrupole_coupling_size_MHz": 29.1, "highest_NQR_line_MHz": 4.86}, "I": {"Vzz_1e21_V_per_m2": 2.06, "asymmetry": 0.64, "Vzz_axis": "at 44° to its shortest bond (to O)", "isotope": "127I", "quadrupole_coupling_size_MHz": 34.3, "highest_NQR_line_MHz": 9.61}, "O1": {"Vzz_1e21_V_per_m2": 10.0, "asymmetry": 0.05, "isotope": "17O", "quadrupole_coupling_size_MHz": 6.19, "highest_NQR_line_MHz": 1.86}, "O2": {"Vzz_1e21_V_per_m2": 9.81, "asymmetry": 0.02, "isotope": "17O", "quadrupole_coupling_size_MHz": 6.08, "highest_NQR_line_MHz": 1.82}}}, "ground_state": {"method": "r²SCAN", "program": "dft", "energy_above_hull_meV_per_atom": 176, "magnetic_order": "none"}, "notes_on_the_results": {"notes": ["By Löwdin's projections, I's p orbital along the axis of Vzz holds 0.87 electrons, and the two across it 0.89 each on average. These counts move charge from anions to cations, so they compare only between sites with like neighbours, and to about 0.03 electron. In our tests an imbalance of under 0.2 electron followed the gradient poorly."]}, "run_times": {"this_property": ["r²SCAN single point with electric field gradients (10 atoms, 300 k-points): 25 s on 4 vCPUs (Intel Xeon).", "r²SCAN single point (10 atoms, 300 k-points): 17 s on 4 vCPUs (AMD EPYC).", "Together these used 2.8 vCPU-minutes."]}}